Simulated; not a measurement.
{"fragment": "CH3CHCCHCCHCH", "formula": "C7H7", "face": "CoSi₂(110)", "about": "Part of a network of reactions for the thermal atomic layer deposition of CoSi2 on itself. The slab was cut from the crystal at rev-vdW-DF2's lattice (a = 5.349 Å), and is 7.6 Å thick, with its lowest 60% of atoms held and Co and Si outermost. In rev-vdW-DF2 its surface energy is 16% above that of the lowest face that was tried, (111), at chemical potentials midway between those of the film's equilibria with its two neighbouring solids. In rev-vdW-DF2's tests of this slab with Cl, CO and an adatom, a finer k-mesh than the energies' moved an energy of adsorption by up to 0.03 eV (1.8%), a wider cell (where the site was the same) by 0.02 eV (1.3%), and more held layers by 0.03 eV (1.8%), where the percentages are of those energies' mean size.", "method": "Plane-wave PAW DFT. rev-vdW-DF2 made the structures and vibrations, from starts that learned potentials proposed, and r²SCAN+rVV10, optB88-vdW and RPBE are single points on those structures. optB88-vdW is close kin to rev-vdW-DF2, so their agreement shows little, and RPBE has no dispersion, so it binds large fragments too weakly. A star marks what is adsorbed. Each fragment is alone in its cell on a clean face, where a film that grows is crowded and rough. Energies are electronic, with no zero-point energy unless they say so. The slab is Co30Si60, with its lowest 54 atoms held, in a cell of 1.21 nm² by 25 Å, with a dipole correction. Its k-mesh is 2×2 shifted for structures and 3×3 shifted for energies, which are extrapolated from a Gaussian smearing of 0.2 eV. Each energy had a search for lower electronic states. rev-vdW-DF2's also tested for a magnet, and the other methods have spin only where it found one. Free molecules and solids were relaxed in rev-vdW-DF2 too, in cells and meshes of their own, and each method has one cutoff for them and the slab. Atoms count as bonded within 1.22 times the sum of their covalent radii plus 0.1 Å, and hollows of different stacking aren't told apart. Wavenumbers are with the slab held still, so by the reduced mass the stretch of a bond to one of its atoms is too low, by up to about half where that atom is much the lighter.", "search": "The learned potential PET-MAD relaxed 112 starts, which were made by docking it at random sites. It then tried 96 changes to the lowest. Another learned potential relaxed 144 more starts. DFT relaxed 2 of the proposed structures.", "known_errors": ["Against 9 binding energies of H, O and small molecules on Ru, Rh and Ir, derived from measurements, the mean absolute error was 0.33 eV (29% of the mean size) in rev-vdW-DF2, 0.49 (43%) in r²SCAN+rVV10, 0.33 (29%) in optB88-vdW and 0.29 (25%) in RPBE. In rev-vdW-DF2, all of them were too strong. RPBE's error is mostly that of NH₃ and two alkanes, which it binds too weakly or not at all. In rev-vdW-DF2, 7 differences between them of over 0.2 eV (0.61 on average) were 25% off, and 100% had the right sign. So rev-vdW-DF2 missed our pass mark (0.2 eV and 25%, with differences under 50% off and 85% right in sign). Trends between faces are barely tested. No measured case had a halogen, a precursor or a large ligand, or was on Mo or a compound.", "A random 75 early fragments were searched again, about three times as hard and from another seed. In rev-vdW-DF2 that found a state over 0.1 eV lower (3% of a mean formation energy) in 6 of them, by at most 0.8 eV. The larger ones among them had had about 50 to 65 starts on PET-MAD, where later ones have 112."], "first_starts_that_became_something_else_on_PET-MAD": {"cyclo[C(CHCH3)CHCCHCH]*": 3, "CH3CHCCHCCCH* + H*": 3, "cyclo[C(CHCH)CH(CH3)CCH]*": 2, "cyclo[C(CHCCHCH3)CHCH]*": 2, "others": 4}, "formation_energy_eV": {"reaction": "7 CH4(g) → CH3CHCCHCCHCH* + 10.5 H2(g)", "rev-vdW-DF2": 5.91, "r²SCAN+rVV10": 6.51, "optB88-vdW": 5.93, "RPBE": 8.21, "range": "2.30 eV, 35% of their mean size (0.60 eV without RPBE)", "signs": "agree"}, "in_rev-vdW-DF2": {"bonded": "C to 1 Co and 1 Si (×3); C to 1 Co (×2)", "bonds_to_the_slab_Å": {"C1–Si(s)": [1.88], "C1–Co(s)": [2.08], "C3–Co(s)": [2.08], "C5–Si(s)": [1.88], "C5–Co(s)": [2.18], "C8–Si(s)": [1.91], "C8–Co(s)": [2.15], "C9–Co(s)": [2.06]}, "own_bonds_Å": {"C1–C3": 1.42, "C3–C5": 1.44, "C5–C6": 1.43, "C6–C8": 1.42, "C8–C9": 1.44, "C9–C11": 1.51}, "bader_charge_e": -2.3, "bader_charges_e": {"C1": -0.8, "C3": -0.08, "C5": -0.73, "C6": -0.02, "C8": -0.72, "C9": -0.12, "C11": 0.03}, "work_function_eV": {"clean": 5.09, "with_it": 4.42}, "d_band_centre_of_the_bonded_atoms_when_clean_eV": -1.17, "largest_move_of_a_slab_atom_Å": 0.34, "wavenumbers_cm-1": "99 144 163 226 233 276 281 354 380 433 442 464 496 518 617 695 778 807 838 910 917 998 1017 1039 1127 1171 1208 1254 1256 1334 1349 1372 1397 1428 1435 2896 2969 2979 2981 3006 3015 3044", "poses_and_their_eV_above_it_on_the_structures_mesh": [["C to 1 Co and 1 Si (×3); C to 1 Co (×2)", 0.0], ["C to 1 Co and 1 Si (×3); C to 1 Co (×2)", 0.21]], "structure_Å": "C1 0.00 0.00 1.52; H2 -0.98 0.08 2.01; C3 1.08 0.73 2.08; H4 0.91 1.34 2.97; C5 2.37 0.80 1.44; C6 3.40 1.64 1.95; H7 3.17 2.22 2.86; C8 4.75 1.63 1.51; C9 5.80 2.39 2.16; H10 6.72 1.83 2.35; C11 5.51 3.42 3.21; H12 5.25 2.93 4.17; H13 6.39 4.06 3.39; H14 4.67 4.08 2.93; Co(s) 0.72 1.37 0.13; Si(s) 0.26 -1.12 0.03; Si(s) 2.64 -0.31 -0.05; Co(s) 5.78 2.97 0.17; Si(s) 5.29 0.59 0.01"}, "run_times": ["a search for a fragment's poses with the learned potential PET-MAD (104 atoms): 1,341 s on 16 vCPUs (Intel Xeon).", "relaxations with a learned potential, and not DFT (104 atoms): 12 s on one shared H100.", "rev-vdW-DF2 relaxation of a slab, 3 runs (90 to 104 atoms): 25 to 99 s each on 16 vCPUs (AMD EPYC).", "rev-vdW-DF2 single point on a slab, with a search for lower electronic states, 3 runs (90 to 104 atoms): 59 to 470 s each on 16 vCPUs (AMD EPYC, Intel Xeon).", "r²SCAN+rVV10 single point on a slab, with a search for lower electronic states, 2 runs (90 to 104 atoms): 132 to 208 s each on 16 vCPUs (AMD EPYC).", "optB88-vdW single point on a slab, with a search for lower electronic states, 2 runs (90 to 104 atoms): 89 to 154 s each on 16 vCPUs (Intel Xeon).", "RPBE single point on a slab, with a search for lower electronic states, 2 runs (90 to 104 atoms): 38 to 50 s each on 16 vCPUs (AMD EPYC).", "rev-vdW-DF2 force constants of an adsorbate by finite differences in the DFT code, 3 runs (104 atoms): 423 to 600 s each on 16 vCPUs (AMD EPYC)."]}